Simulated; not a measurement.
{"formula": "Zn5SeS4", "space_group": "I-4m2", "property": "Seebeck coefficient against doping and temperature", "of": {"carriers": "holes"}, "method": {"name": "Boltzmann equation at a constant relaxation time, on HSE06's bands with spin–orbit coupling, as our own script fitted them to its levels and r²SCAN's", "program": "The DFT code and BoltzTraP2 26.3.1", "known_error": "In our only tests with gaps over 1 eV in r²SCAN, on three oxides and TiCoSb, whose gaps reach 2.2 eV, it fell short of all 14 measured coefficients, typically by a third. Our checks add no k-points between the lines that a note describes, so a value can occasionally be off by several times what they show, above all where many bands cross near an edge, as in a supercell."}, "notes": ["Each mass is that of one parabolic band with as many holes and the same conductivity or Seebeck coefficient.", "The values without an axis are for grains of all orientations side by side.", "While one sign of carrier conducts, the coefficient depends on how the relaxation time changes with energy, and not on its length. The second set of values has scattering in proportion to the density of states, which in doped crystals missed measurements by more, nearly always falling short, and sometimes had the wrong sign.", "Doping only moves the Fermi level in the static crystal's bands, which is crude at 10²¹ per cm³. Phonon drag and polarons are left out, and whether the crystal can be so doped or so heated isn't calculated.", "The remaining notes are on the crystal's structure and ground state.", "The gap in r²SCAN is typically 20 to 30% too narrow, by our tests."], "caution": "Some of these results are doubtful; see the notes after them.", "values": {"net_doping_per_cm3": [1e+18, 1e+19, 1e+20, 1e+21], "seebeck_coefficient_microvolt_per_K": {"300 K": [494, 305, 161, 65], "600 K": [648, 452, 267, 116], "900 K": [720, 522, 328, 153]}, "seebeck_coefficient_with_scattering_by_density_of_states_microvolt_per_K": {"300 K": [376, 188, 60, 43], "600 K": [524, 329, 161, 77], "900 K": [616, 419, 236, 108]}, "seebeck_coefficient_by_axis_microvolt_per_K": {"a": {"300 K": [498, 310, 168, 66], "600 K": [656, 459, 274, 117], "900 K": [724, 526, 332, 153]}, "c": {"300 K": [475, 283, 118, 52], "600 K": [596, 399, 215, 107], "900 K": [683, 486, 296, 159]}}, "conductivity_over_relaxation_time_1e18_per_ohm_m_s": {"300 K": [0.032, 0.31, 2.6, 23], "600 K": [0.025, 0.25, 2.4, 23], "900 K": [0.024, 0.24, 2.4, 23]}, "conductivity_over_relaxation_time_by_axis_1e18_per_ohm_m_s": {"a": {"300 K": [0.04, 0.38, 3.3, 32], "600 K": [0.033, 0.33, 3.2, 32], "900 K": [0.032, 0.32, 3.2, 32]}, "c": {"300 K": [0.016, 0.16, 1.2, 4.9], "600 K": [0.0093, 0.092, 0.81, 5.0], "900 K": [0.007, 0.07, 0.66, 5.3]}}, "fermi_level_below_the_valence_band_top_eV": {"300 K": [-0.07, -0.01, 0.07, 0.22], "600 K": [-0.23, -0.11, 0.02, 0.21], "900 K": [-0.42, -0.24, -0.05, 0.19]}, "conductivity_mass_in_electron_masses": {"300 K": [0.88, 0.91, 1.1, 1.2], "600 K": [1.1, 1.1, 1.2, 1.2], "900 K": [1.2, 1.2, 1.2, 1.2]}, "seebeck_mass_in_electron_masses": {"300 K": [1.0, 1.1, 1.5, 2.2], "600 K": [1.7, 1.7, 1.8, 2.2], "900 K": [1.9, 1.9, 2.0, 2.1]}, "highest_power_factor_over_relaxation_time_1e10_W_per_m_K2_s": {"300 K": 10, "600 K": 31, "900 K": 54}, "doping_at_that_power_factor_per_cm3": {"300 K": 7e+20, "600 K": 1e+21, "900 K": 1e+21}, "seebeck_coefficient_at_that_power_factor_microvolt_per_K": {"300 K": 78, "600 K": 119, "900 K": 153}, "with_a_coefficient_of_at_least_100_microvolt_per_K": {"highest_power_factor_over_relaxation_time_1e10_W_per_m_K2_s": {"300 K": 9.5}, "doping_at_that_power_factor_per_cm3": {"300 K": 4e+20}, "seebeck_coefficient_at_that_power_factor_microvolt_per_K": {"300 K": 101}}, "gap_of_these_bands_eV": 2.97}, "structure": {"cell": {"a": 3.851, "c": 27.201}, "sites": [["Zn", "2a", 0, 0, 0], ["Zn", "4e", 0, 0, 0.1957], ["Zn", "4e", 0, 0, 0.4022], ["Se", "2c", 0, 0.5, 0.25], ["S", "4f", 0, 0.5, 0.0489], ["S", "4f", 0, 0.5, 0.6468]], "relaxed_in": "r²SCAN", "starting_structure": "a calculated one from the Materials Project"}, "ground_state": {"method": "r²SCAN", "program": "dft", "energy_above_hull_meV_per_atom": 6, "magnetic_order": "none"}, "notes_on_the_results": {"notes": ["The bands are r²SCAN's, corrected by a fit to HSE06's own levels at 37 k-points. Near the edges the fit misses a point that is left out of it by about 2 meV, on average.", "The bands have a gap of 2.97 eV, against a gap of 2.36 eV in r²SCAN with spin–orbit coupling.", "The sums count the calculated bands' states within 1.2 eV of the band edges, with BoltzTraP2's limit on the Fermi function's argument (fd._FD_XMAX) set to 60. For the second set, our script finds the mean squared velocity at each energy in bins of 0.005 meV, on up to eight randomly shifted k-meshes.", "BoltzTraP2 interpolated the bands from 395 k-points that symmetry leaves distinct, and misses further points near the edges by about 1 meV. The crystal's lattice planes lie up to 13.6 Å apart, so each k-point near a band edge was put on a line of 16 across the zone, at right angles to those planes. As a check, the sums were repeated with lines of half as many, and with a Fourier series that is smoother from one line to the next, each time with other random shifts. That changes the given tables of Seebeck coefficients and conductivities by 1% or less, with a coefficient's size taken as at least 86 μV/K and at most 500.", "The highest power factor is sought among the dopings of 10¹⁷ to 10²¹ per cm³ that give the coefficient the carriers' own sign, and leave the Fermi level within 0.5 eV of the gap. At 900 K it is still rising at one of those limits. At 300 K its coefficient is under 100 μV/K in size, so the carriers' own conduction of heat would leave a poor thermoelectric."]}, "run_times": {"this_property": ["r²SCAN+SOC single point with band energies, 3 runs (10 atoms, 49 k-points): from 15 s (bands at 37 k-points) to 42 s (bands at 73 k-points) on 16 vCPUs (Intel Xeon), summing to 79 s.", "r²SCAN+SOC single point with band energies, 3 runs (10 atoms, 49 k-points): from 33 s (bands at 6 k-points) to 35 s (bands at 3 k-points) on 4 vCPUs (Intel Xeon), summing to 1.7 min.", "Gaussian-process model of a hybrid's correction to the bands, 3 runs: 1 to 2 s each on 4 vCPUs, summing to 4 s.", "HSE06+SOC single point with band energies, 2 runs (10 atoms, 25 k-points, light settings): 3.2 min (bands at 13 k-points) and 4.3 min (bands at 18 k-points) on 16 vCPUs (Intel Xeon).", "r²SCAN+SOC single point with band energies, 3 runs (10 atoms, 49 k-points, bands at 97 k-points): 32 to 35 s each on 16 vCPUs (Intel Xeon), summing to 1.7 min.", "BoltzTraP2, band interpolation and Boltzmann transport, 3 runs (10 atoms, 18 bands): from 22 s (395 irreducible k-points) to 30 s (225 irreducible k-points) on 4 vCPUs (AMD EPYC), summing to 80 s.", "Together these used 3.0 vCPU-hours."]}}